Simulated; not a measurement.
{"formula": "CsPbI2Br", "space_group": "Pnma", "property": "relaxed structure and ground state", "method": {"name": "HSEsol", "program": "dft", "in_general": "The crystal is relaxed with density functional theory in a plane-wave PAW code, using HSEsol, a hybrid of PBEsol with a quarter of exact exchange at short range, with spin. DFT starts from a learned potential's guess (PET-MAD or PET-OMat) where that lies near the starting structure, and from the starting structure too where the guess goes far. A few collinear magnetic orders are tried wherever a moment survives, and the relaxation keeps the starting symmetry unless such an order lowers it. All this is at 0 K, for perfectly ordered crystals, without zero-point energy, spin–orbit coupling, a Hubbard U or long-range dispersion forces. Here r²SCAN relaxes each crystal first and searches its magnetic orders. HSEsol then relaxes it again on a coarser k-mesh, and its energy is corrected to the usual mesh by the change that r²SCAN shows between the two. In HSE06, where we tested it, that leaves an error of about 2 meV per atom in an insulator, and up to 20 in a metal. Where both functionals give a crystal no moments and a gap of over 0.15 eV, and r²SCAN shows that the coarser mesh displaces its structure, that is corrected in the same way.", "caveats": ["Spin–orbit coupling, which is left out, may narrow this gap. In our tests on 186 insulators with lead, pooled over methods from PBE and r²SCAN to hybrids and G₀W₀, it took 0.3 eV off the gap in the median, and up to 1.4.", "HSEsol keeps HSE06's screening length, which HSE06's authors chose partly by its agreement with 13 solids' measured band gaps, and this crystal may have been among them.", "The real perovskite has I and Br mixed. This is an ordered model of it."]}, "structure": {"cell": {"a": 8.944, "b": 11.553, "c": 8.518}, "sites": [["Cs", "4c", 0.079, 0.25, 0.5044], ["Pb", "4a", 0, 0, 0], ["I", "8d", 0.2038, 0.5479, 0.6993], ["Br", "4c", 0.4771, 0.25, 0.5862]], "relaxed_in": "HSEsol", "starting_structure": "a guess, made by putting Br on a third of the I sites of the black orthorhombic CsPbI3 from the Crystallography Open Database", "before_relaxation": {"space_group": "Pnma", "cell": {"a": 8.708, "b": 12.264, "c": 8.427}, "sites": [["Cs", "4c", 0.0616, 0.25, 0.4799], ["Pb", "4a", 0, 0, 0], ["I", "8d", 0.1987, 0.5327, 0.6955], ["Br", "4c", 0.497, 0.25, 0.5646]]}}, "values": {"volume_Å3_per_atom": 44.01, "density_g_per_cm3": 5.08, "formation_energy_eV_per_atom": -1.212, "band_gap_eV": 2.25, "least_direct_gap_eV": 2.25, "magnetic_order": "none"}, "notes_on_the_results": {"notes": ["Relaxed CsPbI₂Br: space group Pnma, 20 atoms in the primitive cell, 44.01 Å³ per atom, 5.08 g/cm³", "Neighbours: Cs has 2 Br at 3.60 and 3.63 Å and 6 I (2 at 3.86, 2 at 3.98 and 2 at 4.00 Å). Pb has 2 Br at 2.99 Å and 4 I at 3.19 Å [PbBr₂I₄ octahedron]. I has 2 Pb at 3.19 Å (150° apart) and 3 Cs (1 at 3.86, 1 at 3.98 and 1 at 4.00 Å). Br has 2 Pb at 2.99 Å (150° apart) and 2 Cs at 3.60 and 3.63 Å.", "DFT ends in this structure both from the starting structure and from a learned potential's guess. Those two relaxations were in r²SCAN, from whose result HSEsol went on.", "Formation energy: −1.212 eV per atom, from bcc Cs (space group Im-3m), fcc Pb (space group Fm-3m), solid I₂ (space group Cmce) and solid Br₂ (space group Cmce).", "Magnetism: no moments.", "r²SCAN had relaxed the crystal to 46.01 Å³ per atom.", "Band gap (HSEsol): 2.25 eV, direct, at Γ. Spin–orbit coupling, which is left out, may narrow this gap. In our tests on 186 insulators with lead, pooled over methods from PBE and r²SCAN to hybrids and G₀W₀, it took 0.3 eV off the gap in the median, and up to 1.4. On this structure r²SCAN's gap is 2.10 eV, and direct."]}, "run_times": {"this_calculation": ["The learned potential PET-MAD, first guess at the structure, which DFT may not use (20 atoms): 11 s on 4 vCPUs (AMD EPYC).", "r²SCAN single point, 3 runs (20 atoms): from 12 s (8 k-points) to 28 s (18 k-points, spin-polarised) on 4 vCPUs (AMD EPYC), summing to 68 s.", "r²SCAN single point (20 atoms, 54 k-points): 17 s on 16 vCPUs (AMD EPYC).", "r²SCAN relaxation, 2 runs (20 atoms): 23 s (54 k-points, 3 steps) and 38 s (18 k-points, 5 steps) on 16 vCPUs (AMD EPYC).", "r²SCAN relaxation (20 atoms, 8 k-points, 5 steps): 30 s on 4 vCPUs (AMD EPYC).", "HSEsol relaxation (20 atoms, 8 k-points, 5 steps): 24 min on 32 vCPUs (AMD EPYC).", "r²SCAN single point with band energies (20 atoms, 18 k-points, bands at 47 k-points): 30 s on 16 vCPUs (AMD EPYC).", "r²SCAN single point with band energies (20 atoms, 18 k-points, bands at 4 k-points): 18 s on 4 vCPUs (AMD EPYC).", "HSEsol single point with band energies (20 atoms, 12 k-points, bands at 1 k-point): 2.1 min on 32 vCPUs (AMD EPYC).", "Together these used 15 vCPU-hours."]}}